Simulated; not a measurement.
{"property": "hyperfine couplings of a paramagnetic defect, as ESR and ENDOR would see them", "host": "α-Al₂O₃", "formula": "Al2O3", "defect": "Ge on a site of Al next to an interstitial H", "symbol": "Ge_Al–H_i", "charge": 1, "spin_S": "1/2", "method": "Every coupling is calculated by DFT, and not measured, in the plane-wave PAW program VASP 6.6.1 (a patched build), with the tensors as in Szász, Hornos, Marsman and Gali (Phys. Rev. B 88, 075202). Each is under its method's name: the screened hybrid HSE06; DD-PBE0, an unscreened hybrid with a share of 1/ε∞ = 0.322 of exact exchange (with ε∞ from r²SCAN in our DFT code); the meta-GGA r²SCAN; or the GGA PBEsol. With less exact exchange a trapped carrier tends to spread further. The cell has 190 sites, on r²SCAN's lattice from our DFT code, with the Γ point alone, a cutoff of 400 eV and the PAW files Al_GW, Ge_d_GW, H and O. The starting structure and the spin came from an earlier search over sites, shapes and spins, in r²SCAN and HSE06 in our DFT code. HSE06 relaxed it at that spin, aiming at forces under 0.05 eV/Å. Each method was then made self-consistent at that one structure and spin, from HSE06's orbitals. The contact term includes VASP's perturbative term for the core's polarisation at O, which VASP finds with a GGA's potential in every method. It leaves out the frozen core's polarisation at Al and Ge. The calculation is scalar-relativistic, with no spin–orbit coupling, and so has no g shift and no orbital term. It has no vibrations either. Nuclear spins, moments and abundances are from EasySpin's table, after Stone (IAEA INDC(NDS)-0658 and 0650).", "lab_check": "For nuclei other than transition-metal guests' own, the method passed its check against 73 measured couplings of 45 centres: HSE06's median error in a coupling's size was 7%, with 65 within 30%. DD-PBE0's was 7%, r²SCAN's 10% and PBEsol's 19%. HSE06's median error in 16 measured quadrupole couplings' sizes was 8%, and 58 of 71 centres had the point group of their source's model. Signs weren't checked, and many of the measured values were read from abstracts or from others' tables. Another 8 measured centres have no finished calculation.", "known_error": "In tests in HSE06 on a few centres, the largest coupling of the atom with the most spin changed by up to 7% in a cell twice as large (5 centres, in SiC, AlN, Si₃N₄ and HfO₂), by up to 3% with a higher cutoff and finer grids (9 centres), and by under 1% when relaxed further (10). In the first two of those tests, weaker couplings changed by up to 11% and 6%. All of those were at the Γ point. For five more centres in smaller cells of InGaZnO₄, In₂O₃ and ZnO, three of them at a mean-value point, the higher cutoff and finer grids changed none by over 4%. In narrower gaps the spin reaches further, and the errors are larger: for Se⁺ in Si, in PBEsol, 512 sites on a mesh changed the nearest Si's coupling by about 20%, and a weaker one by over a factor of two. Each PAW file was tested on a few small radicals or free ions, against all-electron X2C in PySCF in the same functional, with the coupling's operator by our own code. Each isotope below has VASP's error in a for the worst test with s-like spin, and for the worst with pure p or d spin, whose a comes from polarisation alone, where there was such a test. Those errors are percentages of the all-electron HSE06 value, and a positive one lies on the side away from zero. With p or d spin, much of r²SCAN's and PBEsol's difference from HSE06 in a is this error in the core's treatment, so b and the atoms' spins compare the functionals more fairly. The field gradients weren't tested in that way. Quadrupole couplings of B, Zn, Ga, Ge and In may be somewhat off. Searching 61 defects again, with three times the random moves, found a lower state at 7 of their 183 stable charges (4%).", "definitions": "Couplings are for H = S·A·I, with the state's whole spin S, and include the sign of the isotope's magnetic moment. The isotropic part a is the contact term. The axial part b is half of the dipolar principal value of largest size, so an axial tensor has a + 2b along its axis and a − b across it. At g = 2, 28.0 MHz splits a line by 1 mT. Vzz is the electric field gradient's principal value of largest size, and η is |Vxx − Vyy|/|Vzz|. In the methods other than HSE06, b and Vzz are from the principal values whose axes lie nearest to HSE06's. An atom's spin is the net spin, in electrons, of all the space that is nearer to it than to any other atom, so a vacancy's is shared among its neighbours. The parts by angular momentum are those within its PAW sphere, which misses much of a diffuse orbital and can take in some of a neighbour's. Places are in Å from the defect's middle. They and the axes are in the Cartesian frame of the primitive cell below. A small v is a vacancy.", "notes": ["In the search this charge was never the lowest, at any Fermi level in the gap, so it would be seen only out of equilibrium, as after light or irradiation.", "The quadrupole coupling of Al may be somewhat too small, through its PAW file."], "structure_in_HSE06": {"in_words": "One H lies between the sites, with 1 O at 0.99 Å. One Ge lies on a 6-fold site of Al, with 5 O at 1.82 to 2.14 Å. Those two atoms are 3.37 Å apart.", "atoms_as_element_x_y_z_spin": ["H -1.10 0.26 1.24 0.01", "Ge 1.10 -0.26 -1.24 0.42", "O -0.64 -0.15 0.47 0.04", "O -2.09 -0.36 2.45 0.01", "O 2.78 -0.17 -1.95 0.05", "O 0.28 -1.85 -1.97 0.12", "O 0.08 1.21 -1.98 0.12", "Al -1.39 -1.77 1.14 0.00", "O 0.31 1.20 2.43 0.00", "O 1.82 1.01 0.31 0.08", "O 1.76 -1.58 0.31 0.08", "Al -1.40 1.18 -0.69 0.00", "O -3.00 1.01 0.24 0.00", "Al -1.34 1.13 3.33 0.00", "Al 1.11 -0.28 1.60 0.00", "O 0.11 -1.64 2.41 0.00", "O -0.60 2.58 0.23 0.00"]}, "spin_on_all_atoms_by_element": {"HSE06": {"Al": 0.02, "Ge": 0.42, "H": 0.01, "O": 0.55}, "DD-PBE0": {"Al": 0.01, "Ge": 0.42, "H": 0.01, "O": 0.55}, "r²SCAN": {"Al": 0.02, "Ge": 0.42, "H": 0.01, "O": 0.55}, "PBEsol": {"Al": 0.03, "Ge": 0.39, "H": 0.01, "O": 0.57}}, "isotopes": {"⁷³Ge": {"I": "9/2", "γ/2π_MHz/T": -1.49, "Q_barn": -0.19, "natural_abundance_percent": 7.73, "tests_on_radicals": {"with s-like spin": {"all_electron_a_in_HSE06_MHz": -209, "VASP's_error_percent": {"HSE06": -3, "r²SCAN": -4, "PBEsol": 0}}, "with pure p spin": {"all_electron_a_in_HSE06_MHz": -60.2, "VASP's_error_percent": {"HSE06": -12, "r²SCAN": -18, "PBEsol": 1}}, "VASP's_error_in_b_in_HSE06_percent": -1}}, "¹H": {"I": "1/2", "γ/2π_MHz/T": 42.577, "natural_abundance_percent": 99.9885, "tests_on_radicals": {"with s-like spin": {"all_electron_a_in_HSE06_MHz": 1440, "VASP's_error_percent": {"HSE06": 0, "r²SCAN": 1, "PBEsol": 0}}}}, "¹⁷O": {"I": "5/2", "γ/2π_MHz/T": -5.774, "Q_barn": -0.0256, "natural_abundance_percent": 0.038, "tests_on_radicals": {"with s-like spin": {"all_electron_a_in_HSE06_MHz": -275, "VASP's_error_percent": {"HSE06": 3, "r²SCAN": 15, "PBEsol": 6}}, "with pure p spin": {"all_electron_a_in_HSE06_MHz": -58.8, "VASP's_error_percent": {"HSE06": 5, "r²SCAN": 69, "PBEsol": 19}}, "VASP's_error_in_b_in_HSE06_percent": 2}}, "²⁷Al": {"I": "5/2", "γ/2π_MHz/T": 11.103, "Q_barn": 0.1466, "natural_abundance_percent": 100.0, "tests_on_radicals": {"with s-like spin": {"all_electron_a_in_HSE06_MHz": 640, "VASP's_error_percent": {"HSE06": -1, "r²SCAN": -5, "PBEsol": 0}}, "with pure p spin": {"all_electron_a_in_HSE06_MHz": -118, "VASP's_error_percent": {"HSE06": 4, "r²SCAN": 11, "PBEsol": -4}}, "VASP's_error_in_b_in_HSE06_percent": 0}}}, "about_the_shells": "No symmetry was imposed on the runs. The approximate point group has those of the crystal's operations that keep the nearby atoms within 0.07 Å (0.2 Å in a flexible network, if its bonds match), and the main spins and their couplings within 15%, in HSE06 or on a mesh if one was run. Spins and tensors are averaged over it, since the supercell and its k-point often have less symmetry than the defect. Where they split like nuclei by more than that, the group found is too low. A shell is the nuclei of one element that lie about as far from the defect's middle and whose principal values match within about 5% of the largest, by symmetry or by chance. Its values are their mean, and its place, neighbours and axis are those of one of them. Only the defect's own atoms, those with the most spin and the most strongly coupled are given, and none that lies nearly as close to the defect's image in the next cell. The values are for one frozen structure, whose spin can be gathered on fewer atoms than ESR finds. A real centre that hops or tunnels between like distortions shows their average, and one on another of the host's sites may differ.", "approximate_point_group": "C1", "shells": [{"nucleus": "⁷³Ge", "count": 1, "role": "the defect's own and the one with the most spin in HSE06", "place_Å": "1.10 -0.26 -1.24", "neighbours": "5 O at 1.82 to 2.14 Å", "spin_on_each_atom": {"HSE06": 0.417, "DD-PBE0": 0.421, "r²SCAN": 0.416, "PBEsol": 0.385}, "spin_in_its_sphere_in_HSE06": {"s": 0.373, "p": 0.053, "d": 0.001}, "isotropic_a_MHz": {"HSE06": -1413, "DD-PBE0": -1443, "r²SCAN": -1376, "PBEsol": -1300}, "axial_b_MHz": {"HSE06": -7.65, "DD-PBE0": -8.12, "r²SCAN": -7.91, "PBEsol": -5.83}, "principal_values_in_HSE06_MHz": [-1428, -1406, -1405], "axis_of_b_in_HSE06": "-0.65 -0.01 0.76", "quadrupole_coupling_eQVzz/h_MHz": {"HSE06": 29.8, "DD-PBE0": 31.7, "r²SCAN": 28.7, "PBEsol": 23.1}, "η_in_HSE06": 0.56}, {"nucleus": "¹H", "count": 1, "role": "the defect's own", "place_Å": "-1.10 0.26 1.24", "from_the_nearest_atom_with_the_most_spin_Å": 3.37, "neighbours": "1 O at 0.99 Å", "spin_on_each_atom": {"HSE06": 0.013, "DD-PBE0": 0.013, "r²SCAN": 0.014, "PBEsol": 0.013}, "spin_in_its_sphere_in_HSE06": {"s": 0.009}, "isotropic_a_MHz": {"HSE06": 39.0, "DD-PBE0": 39.4, "r²SCAN": 42.6, "PBEsol": 35.9}, "axial_b_MHz": {"HSE06": 2.45, "DD-PBE0": 2.49, "r²SCAN": 2.47, "PBEsol": 2.42}, "principal_values_in_HSE06_MHz": [43.9, 37.0, 36.1], "axis_of_b_in_HSE06": "-0.54 0.36 0.76"}, {"nucleus": "¹⁷O", "count": 1, "place_Å": "0.08 1.21 -1.98", "from_the_nearest_atom_with_the_most_spin_Å": 1.94, "neighbours": "3 Al at 1.84 to 1.96 Å and 1 Ge at 1.94 Å", "spin_on_each_atom": {"HSE06": 0.124, "DD-PBE0": 0.125, "r²SCAN": 0.124, "PBEsol": 0.124}, "spin_in_its_sphere_in_HSE06": {"s": 0.016, "p": 0.097}, "isotropic_a_MHz": {"HSE06": -144, "DD-PBE0": -147, "r²SCAN": -145, "PBEsol": -133}, "core's_part_of_a_in_HSE06_MHz": 14.9, "axial_b_MHz": {"HSE06": -20.6, "DD-PBE0": -20.8, "r²SCAN": -20.6, "PBEsol": -19.6}, "principal_values_in_HSE06_MHz": [-185, -123, -123], "axis_of_b_in_HSE06": "-0.45 0.80 -0.41", "quadrupole_coupling_eQVzz/h_MHz": {"HSE06": 2.94, "DD-PBE0": 2.94, "r²SCAN": 2.87, "PBEsol": 2.82}, "η_in_HSE06": 0.78}, {"nucleus": "¹⁷O", "count": 1, "place_Å": "0.28 -1.85 -1.97", "from_the_nearest_atom_with_the_most_spin_Å": 1.93, "neighbours": "3 Al at 1.85 to 1.99 Å and 1 Ge at 1.93 Å", "spin_on_each_atom": {"HSE06": 0.122, "DD-PBE0": 0.122, "r²SCAN": 0.122, "PBEsol": 0.122}, "spin_in_its_sphere_in_HSE06": {"s": 0.015, "p": 0.095}, "isotropic_a_MHz": {"HSE06": -138, "DD-PBE0": -141, "r²SCAN": -140, "PBEsol": -129}, "core's_part_of_a_in_HSE06_MHz": 14.6, "axial_b_MHz": {"HSE06": -20.2, "DD-PBE0": -20.4, "r²SCAN": -20.2, "PBEsol": -19.3}, "principal_values_in_HSE06_MHz": [-179, -118, -118], "axis_of_b_in_HSE06": "0.29 0.87 0.39", "quadrupole_coupling_eQVzz/h_MHz": {"HSE06": -2.7, "DD-PBE0": -2.7, "r²SCAN": -2.7, "PBEsol": -2.64}, "η_in_HSE06": 0.94}, {"nucleus": "¹⁷O", "count": 1, "place_Å": "1.76 -1.58 0.31", "from_the_nearest_atom_with_the_most_spin_Å": 2.14, "neighbours": "3 Al at 1.87 to 1.94 Å and 1 Ge at 2.14 Å", "spin_on_each_atom": {"HSE06": 0.084, "DD-PBE0": 0.084, "r²SCAN": 0.085, "PBEsol": 0.087}, "spin_in_its_sphere_in_HSE06": {"s": 0.009, "p": 0.064}, "isotropic_a_MHz": {"HSE06": -76.9, "DD-PBE0": -79.1, "r²SCAN": -80.2, "PBEsol": -69.6}, "core's_part_of_a_in_HSE06_MHz": 10.1, "axial_b_MHz": {"HSE06": -13.6, "DD-PBE0": -13.7, "r²SCAN": -13.8, "PBEsol": -13.3}, "principal_values_in_HSE06_MHz": [-104, -63.4, -63.3], "axis_of_b_in_HSE06": "0.33 -0.64 0.69", "quadrupole_coupling_eQVzz/h_MHz": {"HSE06": 2.33, "DD-PBE0": 2.33, "r²SCAN": 2.22, "PBEsol": 2.21}, "η_in_HSE06": 0.46}, {"nucleus": "¹⁷O", "count": 1, "place_Å": "1.82 1.01 0.31", "from_the_nearest_atom_with_the_most_spin_Å": 2.14, "neighbours": "3 Al at 1.85 to 1.96 Å and 1 Ge at 2.14 Å", "spin_on_each_atom": {"HSE06": 0.085, "DD-PBE0": 0.084, "r²SCAN": 0.085, "PBEsol": 0.087}, "spin_in_its_sphere_in_HSE06": {"s": 0.008, "p": 0.065}, "isotropic_a_MHz": {"HSE06": -69.2, "DD-PBE0": -71.6, "r²SCAN": -72.3, "PBEsol": -61.5}, "core's_part_of_a_in_HSE06_MHz": 10.5, "axial_b_MHz": {"HSE06": -14.0, "DD-PBE0": -14.1, "r²SCAN": -14.2, "PBEsol": -13.7}, "principal_values_in_HSE06_MHz": [-97.2, -55.3, -55.2], "axis_of_b_in_HSE06": "0.49 0.49 0.72", "quadrupole_coupling_eQVzz/h_MHz": {"HSE06": 2.34, "DD-PBE0": 2.35, "r²SCAN": 2.23, "PBEsol": 2.19}, "η_in_HSE06": 0.51}, {"nucleus": "¹⁷O", "count": 1, "place_Å": "-0.64 -0.15 0.47", "from_the_nearest_atom_with_the_most_spin_Å": 2.45, "neighbours": "1 H at 0.99 Å and 3 Al at 1.90 to 2.08 Å", "spin_on_each_atom": {"HSE06": 0.044, "DD-PBE0": 0.045, "r²SCAN": 0.044, "PBEsol": 0.042}, "spin_in_its_sphere_in_HSE06": {"s": 0.009, "p": 0.013}, "isotropic_a_MHz": {"HSE06": -85.3, "DD-PBE0": -87.5, "r²SCAN": -90.7, "PBEsol": -77.8}, "core's_part_of_a_in_HSE06_MHz": 0.54, "axial_b_MHz": {"HSE06": -3.14, "DD-PBE0": -3.21, "r²SCAN": -3.2, "PBEsol": -3.06}, "principal_values_in_HSE06_MHz": [-91.6, -82.4, -82.0], "axis_of_b_in_HSE06": "0.72 0.15 -0.68", "quadrupole_coupling_eQVzz/h_MHz": {"HSE06": -4.84, "DD-PBE0": -4.88, "r²SCAN": -4.96, "PBEsol": -4.48}, "η_in_HSE06": 0.59}, {"nucleus": "²⁷Al", "count": 1, "place_Å": "1.04 -3.05 -3.27", "from_the_nearest_atom_with_the_most_spin_Å": 3.45, "neighbours": "6 O at 1.83 to 1.99 Å", "spin_on_each_atom": {"HSE06": 0.005, "DD-PBE0": 0.005, "r²SCAN": 0.005, "PBEsol": 0.005}, "spin_in_its_sphere_in_HSE06": {"s": 0.001, "p": 0.002, "d": 0.001}, "isotropic_a_MHz": {"HSE06": 12.2, "DD-PBE0": 11.6, "r²SCAN": 12.9, "PBEsol": 14.9}, "axial_b_MHz": {"HSE06": 1.36, "DD-PBE0": 1.35, "r²SCAN": 1.37, "PBEsol": 1.37}, "principal_values_in_HSE06_MHz": [14.9, 10.9, 10.8], "axis_of_b_in_HSE06": "-0.45 0.58 0.68", "quadrupole_coupling_eQVzz/h_MHz": {"HSE06": -3.07, "DD-PBE0": -3.11, "r²SCAN": -2.93, "PBEsol": -2.92}, "η_in_HSE06": 0.87}], "agreement_between_methods": {"about": "Each is against HSE06. The overlap is 1 − Σ|s − s′|/Σ(|s| + |s′|) over all atoms, and is 1 where their spins are the same. The counts and the mean are over the shells above that have a principal value of 5 MHz or more in HSE06, and the mean is of the changes' sizes, in the principal value whose axis lies nearest to that of HSE06's largest.", "DD-PBE0": {"overlap_of_the_atoms'_spins": 0.99, "shells_with_the_same_sign_of_a": "8 of 8", "same_strongest_shell": true, "mean_change_in_the_largest_principal_value_percent": 2}, "r²SCAN": {"overlap_of_the_atoms'_spins": 0.99, "shells_with_the_same_sign_of_a": "8 of 8", "same_strongest_shell": true, "mean_change_in_the_largest_principal_value_percent": 4}, "PBEsol": {"overlap_of_the_atoms'_spins": 0.97, "shells_with_the_same_sign_of_a": "8 of 8", "same_strongest_shell": true, "mean_change_in_the_largest_principal_value_percent": 9}}, "host_crystal": {"space_group": "R-3c", "primitive_cell_Å": ["-4.7596 0.0000 0.0000", "2.3798 -4.1219 0.0000", "-2.3798 1.3740 4.3321"], "supercell_matrix": [[-2, -3, -1], [0, 2, -1], [3, 0, -1]], "nearest_image_Å": 12.7}, "run_times": ["a rough start in PBEsol or PBEsol+U, an HSE06 relaxation, and the couplings in HSE06 and then in the three other methods, in VASP (191 atoms): 5,147 s on 16 vCPUs (AMD EPYC)."]}